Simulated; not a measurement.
{"reaction": "Sr(iPr-fmd)2 → Sr(iPr-fmd) + iPr-fmd", "what": "Loss of iPr-fmd from bis(N,N'-diisopropylformamidinato)strontium as a radical, in the gas", "ligands": {"iPr-fmd": "N,N'-diisopropylformamidinato"}, "about": "Each species is calculated as one uncharged molecule in vacuum, in its lowest form found, whatever its form in a real solid, liquid or vapour. Molecules are chosen to fill series, and some have never been made.", "series": ["Loss of iPr-fmd from M(iPr-fmd)2 as a radical, in the gas", "Loss of X from SrX2 as a radical, in the gas"], "method": {"program": "The DFT code, in Gaussian basis sets, with all electrons and scalar relativity (X2C).", "structures": "Shapes, conformers and spins were searched with the learned potential OrbMol-v2. The lowest few of each spin were then relaxed in PBE0-D3(BJ), which also gave the harmonic vibrations. That used x2c-TZVPPall on C and H, and the energies' basis on other atoms.", "energies": "Single points on those structures, each with a search for lower electronic states, in x2c-TZVPPall (quadruple zeta from K on) with added diffuse functions, and with no counterpoise correction. Open shells are unrestricted, and so is a singlet where that lowers it. Each species has the spin that is lowest in ωB97M-V, which is the main method. ωB97M(2) is a double hybrid.", "thermal_terms": "An ideal gas at 1 bar, of rigid rotors with PBE0-D3(BJ)'s unscaled harmonic vibrations. The entropy of modes under about 100 cm⁻¹ is damped by Grimme's formula. Only one conformer counts, so entropies and free energies of floppy molecules are rough. All the methods share these terms, and the spin–orbit shift.", "charges_and_bond_orders": "Intrinsic charges and spin populations come from the DFT code's own form of intrinsic atomic orbitals, and bond orders are Wiberg–Mayer indices in similar orbitals.", "spin_orbit_coupling": "Its shift is that of self-consistent two-component PBE0, in a triple-zeta basis with spin–orbit core potentials on heavy atoms. A light degenerate radical has its first-order lowering instead, and a free F, Cl or Br atom has its hydride's shift plus that lowering (an atom's from the DFT code's built-in PBE atom)."}, "check_against_measurements": "This reaction counts as unchecked, as the check had too few cases like it. On 36 measured main-group bond enthalpies (nearly all to H, halogens or alkyls, and none of them to Ga or In), ωB97M-V is off by a mean of 10 kJ/mol (3.1%), and passes the marks that were set beforehand.", "check_of_the_search": "Of 139 random reactions that were searched again, with 2.5 times the effort and other random starts, 0 of 263 species and 2 of 32 saddles came out over 4 kJ/mol lower. The largest fall in a barrier was 41 kJ/mol (13%). The reaction enthalpies moved by a mean of 0.1 kJ/mol (0.04%). That leaves out 1 whose repeat hadn't ended.", "products_less_reactants": {"enthalpy_at_298_K_kJ_per_mol": {"ωB97M-V": 426.4, "PBE0-D3(BJ)": 404.7, "r²SCAN-D4": 396.9, "ωB97M(2)": 417.0}, "agreement": "The 4 values agree on its sign. They span 29 kJ/mol, or 7% of ωB97M-V's.", "its_parts_kJ_per_mol": {"ωB97M-V electronic energy": 432.5, "spin–orbit shift": 0.0, "PBE0-D3(BJ) zero-point energy": -4.1, "heating to 298 K": -1.9}, "PBE0-D3(BJ)_entropy_at_298_K_J_per_mol_K": 203, "ωB97M-V_Gibbs_energy_at_1_bar_kJ_per_mol": {"298 K": 366, "500 K": 321, "700 K": 277}, "D3(BJ)_dispersion's_part_of_PBE0's_value_kJ_per_mol": 12.7}, "the_broken_bond_in_PBE0-D3(BJ)": {"ligand": "iPr-fmd", "binds": "by 2 of its 2 possible donor atoms", "distances_Å": {"Sr–N": [2.483, 2.485]}, "sum_of_those_bonds'_orders": 0.35, "ligand's_intrinsic_charge_e": -0.89, "ligand's_Bader_charge_e": -0.82, "electronic_energy_to_part_the_unrelaxed_fragments_kJ_per_mol": 418, "their_relaxation_afterwards_kJ_per_mol": {"the rest": -1, "the ligand": -8}}, "ceilings_on_the_rate": {"method": "A rough ceiling, as no path was searched: the equilibrium constant, times the rate at which the two products would rejoin if every collision of hard spheres 5 Å across did so, and at most kT/h. A barrier to rejoining, a change of spin or the need to line up makes the real rate lower, perhaps by powers of ten. It's the forward rate alone, in the high-pressure limit, so a small molecule at a reactor's pressure can be far slower, and a surface far faster. The rates aren't checked against measurements, and an error of 10 kJ/mol changes one 8-fold at 300 °C. The methods share their entropies, whose error can be tenfold too, and isn't in the spread.", "200 °C": {"log10_of_the_rate_per_s": {"ωB97M-V": -26.5, "PBE0-D3(BJ)": -24.1, "r²SCAN-D4": -23.2, "ωB97M(2)": -25.5}, "spread_across_methods_in_powers_of_ten": 3.3, "in_ωB97M-V": {"set_by": "the products' parting", "ΔH_kJ_per_mol": 424, "log10_of_the_prefactor_of_exp(−ΔH/RT)_per_s": 20.3}}, "300 °C": {"log10_of_the_rate_per_s": {"ωB97M-V": -18.2, "PBE0-D3(BJ)": -16.2, "r²SCAN-D4": -15.5, "ωB97M(2)": -17.4}, "spread_across_methods_in_powers_of_ten": 2.7, "in_ωB97M-V": {"set_by": "the products' parting", "ΔH_kJ_per_mol": 423, "log10_of_the_prefactor_of_exp(−ΔH/RT)_per_s": 20.3}}, "400 °C": {"log10_of_the_rate_per_s": {"ωB97M-V": -12.4, "PBE0-D3(BJ)": -10.7, "r²SCAN-D4": -10.1, "ωB97M(2)": -11.7}, "spread_across_methods_in_powers_of_ten": 2.3, "in_ωB97M-V": {"set_by": "the products' parting", "ΔH_kJ_per_mol": 421, "log10_of_the_prefactor_of_exp(−ΔH/RT)_per_s": 20.3}}}, "species": [{"species": "Sr(iPr-fmd)2", "name": "bis(N,N'-diisopropylformamidinato)strontium", "formula": "C14H30N4Sr", "spin": "singlet", "starts_relaxed": {"by the learned potential": 48, "by DFT, until clearly higher": 2}, "in_PBE0-D3(BJ)": {"bonds_to_the_centre": [{"ligand": "iPr-fmd", "count": 2, "binds": "by 2 of its 2 possible donor atoms", "distances_Å": {"Sr–N": [2.483, 2.485]}, "sum_of_those_bonds'_orders": 0.35, "ligand's_intrinsic_charge_e": -0.89}], "angles_degrees": {"N–Sr–N": [56, 141, 142]}, "centre's_charge_e": {"intrinsic": 1.77, "Bader": 1.64}, "dipole_moment_D": 0.01, "highest_filled_level_eV": -5.48, "orbital_gap_eV": 4.93, "zero_point_energy_kJ_per_mol": 1128.5, "entropy_at_298_K_J_per_mol_K": 715, "strongest_harmonic_infrared_bands_[cm⁻¹,km/mol]": [[1382, 496], [1615, 1760], [2961, 284], [3112, 314], [3125, 253]], "atoms_Å": "Sr 0.000 0.000 0.000; C -4.095 -1.017 1.101; C -3.117 -0.486 2.140; C -2.666 -1.602 3.073; N -1.980 0.124 1.496; C -1.752 1.402 1.720; N -0.742 2.054 1.182; C -0.591 3.453 1.496; C -0.695 4.296 0.232; C 0.737 3.700 2.200; H -4.965 -1.482 1.571; H -4.443 -0.213 0.450; H -3.607 -1.770 0.475; H -3.645 0.268 2.746; H -3.516 -2.074 3.571; H -2.134 -2.372 2.509; H -1.988 -1.216 3.837; H -2.441 1.952 2.388; H -1.398 3.766 2.178; H 0.091 4.013 -0.474; H -0.584 5.360 0.452; H -1.658 4.142 -0.256; H 1.567 3.399 1.555; H 0.799 3.119 3.122; H 0.867 4.756 2.447; C 4.175 -1.055 0.666; C 3.221 -2.037 -0.001; C 2.860 -3.168 0.952; N 2.032 -1.356 -0.450; C 1.758 -1.371 -1.739; N 0.697 -0.781 -2.252; C 0.499 -0.860 -3.678; C 0.507 0.532 -4.294; C -0.805 -1.581 -3.994; H 5.084 -1.554 1.012; H 3.694 -0.593 1.533; H 4.459 -0.261 -0.026; H 3.742 -2.478 -0.867; H 3.750 -3.696 1.301; H 2.338 -2.771 1.827; H 2.200 -3.888 0.464; H 2.449 -1.901 -2.420; H 1.321 -1.436 -4.132; H -0.296 1.138 -3.866; H 0.359 0.491 -5.376; H 1.454 1.037 -4.094; H -0.800 -2.590 -3.579; H -1.649 -1.040 -3.557; H -0.971 -1.651 -5.072"}}, {"species": "Sr(iPr-fmd)", "name": "(N,N'-diisopropylformamidinato)strontium", "formula": "C7H15N2Sr", "spin": "doublet", "⟨S²⟩_in_ωB97M-V": 0.751, "starts_relaxed": {"by the learned potential": 32, "by DFT, until clearly higher": 1}, "in_PBE0-D3(BJ)": {"bonds_to_the_centre": [{"ligand": "iPr-fmd", "count": 1, "binds": "by 2 of its 2 possible donor atoms", "distances_Å": {"Sr–N": [2.44, 2.44]}, "sum_of_those_bonds'_orders": 0.36, "ligand's_intrinsic_charge_e": -0.93}], "angles_degrees": {"N–Sr–N": [56]}, "centre's_charge_e": {"intrinsic": 0.93, "Bader": 0.83}, "centre's_intrinsic_spin_population": 0.92, "dipole_moment_D": 1.41, "highest_filled_level_eV": -3.3, "orbital_gap_eV": 1.94, "zero_point_energy_kJ_per_mol": 564.3, "entropy_at_298_K_J_per_mol_K": 477, "strongest_harmonic_infrared_bands_[cm⁻¹,km/mol]": [[1236, 124], [1382, 154], [1611, 434], [2965, 165], [3114, 174]], "atoms_Å": "Sr 0.000 0.000 0.000; C 1.336 3.770 -1.626; C -0.060 3.237 -1.918; C -0.154 2.720 -3.347; N -0.409 2.196 -0.981; C -1.436 2.388 -0.181; N -1.806 1.483 0.701; C -2.945 1.764 1.542; C -2.536 1.759 3.009; C -4.057 0.756 1.288; H 2.072 2.967 -1.718; H 1.395 4.166 -0.612; H 1.612 4.563 -2.325; H -0.771 4.072 -1.812; H 0.102 3.499 -4.068; H 0.537 1.885 -3.491; H -1.162 2.364 -3.565; H -2.003 3.335 -0.250; H -3.334 2.766 1.302; H -1.758 2.502 3.196; H -2.140 0.778 3.286; H -3.386 1.976 3.658; H -4.370 0.780 0.243; H -4.928 0.960 1.915; H -3.708 -0.255 1.513"}}, {"species": "iPr-fmd", "name": "the neutral radical of the N,N'-diisopropylformamidinato ligand", "formula": "C7H15N2", "smiles": "CC(C)[N]C=NC(C)C", "spin": "doublet", "⟨S²⟩_in_ωB97M-V": 0.785}], "run_times": ["search over shapes, conformers and spins, with the learned potential OrbMol-v2, 3 runs (24 to 49 atoms): 85 to 687 s each on 4 vCPUs (AMD EPYC).", "PBE0-D3(BJ) relaxations and vibrations, in the DFT code (49 atoms): 545 s on 32 vCPUs (AMD EPYC).", "single points in four functionals, with PBE0's charges and bond orders, in the DFT code (49 atoms): 247 s on 32 vCPUs (AMD EPYC).", "PBE0-D3(BJ) relaxations and vibrations, in the DFT code (25 atoms): 373 s on 16 vCPUs (AMD EPYC).", "single points in four functionals, with PBE0's charges and bond orders, in the DFT code (25 atoms): 461 s on 16 vCPUs (AMD EPYC).", "PBE0-D3(BJ) relaxations and vibrations, in the DFT code (24 atoms): 159 s on 8 vCPUs (AMD EPYC).", "single points in four functionals, with PBE0's charges and bond orders, in the DFT code (24 atoms): 88 s on 8 vCPUs (AMD EPYC).", "PBE0 single points without and with spin–orbit coupling, in the DFT code (49 atoms): 52 s on 16 vCPUs (AMD EPYC).", "PBE0 single points without and with spin–orbit coupling, in the DFT code, 2 runs (24 to 25 atoms): 175 to 270 s each on 8 vCPUs (AMD EPYC).", "PBE0-D3(BJ) single points of the two unrelaxed fragments, in the DFT code (25 atoms): 27 s on 16 vCPUs (AMD EPYC)."]}